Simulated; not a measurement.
{"formula": "SrZnO2", "space_group": "Pnma", "property": "point defect", "of": {"defect": "O vacancy", "site": ["O", "4c", 0.0489, 0.25, 0.7418]}, "method": {"name": "r²SCAN supercell at one k-point, searched from several starting structures in PBEsol, corrected for its size, and set against HSE06's band edges, with the energies of the states that are stable or nearly so from a larger supercell of 192 atoms", "program": "VASP 6.6.1, with our DFT code for the band edges and the permittivity, and pydefect 0.10.1 for the correction", "known_error": "Seven anion vacancies' levels were 0.6 eV from measured ones on average; formation energies were 0.5 eV off for Schottky and Frenkel pairs, nearly all in halides, and a like calculation of neutral oxygen vacancies was 0.8 eV off; those tests had no larger supercell."}, "notes": ["The remaining notes are on the crystal's structure and ground state.", "The gap in r²SCAN is typically 20 to 30% too narrow, by our tests."], "caution": "Some of these results are doubtful; see the notes after them.", "values": {"host_band_gap_eV": 3.85, "stable_charges": [2, 1, 0], "further_charges_may_be_stable": true, "transition_levels": [{"charges": "+2/+1", "above_valence_band_eV": 2.22, "below_conduction_band_eV": 1.62}, {"charges": "+1/0", "above_valence_band_eV": 2.43, "below_conduction_band_eV": 1.41}], "formation_energy_with_fermi_level_at_valence_band_top_eV": {"+2": -2.9, "+1": -0.68, "0": 1.75}, "formation_energy_with_fermi_level_in_mid_gap_eV": 0.95, "growth_for_these_energies": {"favours_the_defect": "most", "chemical_potentials_from_elements_at_0_K_eV": {"O": -3.31}, "in_equilibrium_with": ["solid SrO from the Materials Project", "solid Sr₄Zn₅₁ from the Materials Project"]}, "opposite_growth": {"chemical_potentials_from_elements_at_0_K_eV": {"O": -1.1}, "in_equilibrium_with": ["O₂ gas at 1000 K and 1 bar"], "adds_to_formation_energy_eV": 2.21}, "unpaired_electrons": {"+2": 0, "+1": 1, "0": 0}, "capture_of_a_carrier": {"charge_before": 1, "captures": "hole", "zero_phonon_line_eV": 2.22, "relaxation_energy_eV": 1.14, "mean_phonon_energy_meV": 39, "huang_rhys_factor": 29.1, "classical_barrier_to_nonradiative_capture_eV": 0.26, "emission_peak_if_radiative_eV": 1.08, "emission_width_at_300_K_eV": 0.62}}, "structure": {"cell": {"a": 5.818, "b": 3.337, "c": 11.331}, "sites": [["Sr", "4c", 0.1924, 0.25, 0.131], ["Zn", "4c", 0.2934, 0.25, 0.8688], ["O", "4c", 0.0489, 0.25, 0.7418], ["O", "4c", 0.2619, 0.25, 0.4585]], "relaxed_in": "r²SCAN", "starting_structure": "a measured one from the Crystallography Open Database"}, "ground_state": {"method": "r²SCAN", "program": "our DFT code", "energy_above_hull_meV_per_atom": 0, "magnetic_order": "none"}, "notes_on_the_results": {"notes": ["Charges from +2 to 0 were calculated, in a supercell of 96 atoms whose images lie 11.6 Å apart. There, at one mean-value k-point, away from Γ, VASP relaxed 14 defect structures with PBEsol, and then, with r²SCAN, the best at each charge that the defect held. A relaxation stops, often at its first step in the second functional, once it is predicted to gain under 4 meV more in the first or 8 meV in the second, and that gain is counted. One that runs out of steps may have up to 50 meV left. The size correction (after Kumagai and Oba) uses a static permittivity of 12.0 to 15.2 by axis. Each of two sites of O had its own search through the charges. The numbers here are for the site O1, on which the defect costs least in r²SCAN, to within 0.1 eV, in mid-gap.", "Aligned by the mean electrostatic potential, HSE06's valence-band top lies 0.82 eV below r²SCAN's, and its conduction-band bottom 0.24 eV above r²SCAN's, whose gap is 2.78 eV with the supercell's settings. Unless it is said below, a deep level stays put while those edges move, so its depth changes by that edge's shift.", "With r²SCAN, VASP also relaxed the states that are stable or nearly so in a larger supercell, of 192 atoms whose images lie 15.1 Å apart, and corrected them likewise. That changed their energies by −0.05 eV at +2, −0.03 eV at +1 and −0.05 eV at 0. The results include those changes, while the structures, the relaxation that follows a capture and any other state's energy are the first cell's. Counting from the valence-band top, the first cell alone gave (+2/+1) at 2.20 eV; (+1/0) at 2.46 eV.", "At a charge of +2, its 2 nearest Zn (at first 1.94 to 2.02 Å away) move by 0.3 to 0.7 Å outwards. At a charge of +1, with one unpaired electron and 35% of the atoms' spin on one Zn, its 2 nearest Zn (at first 1.94 to 2.02 Å away) move by up to 0.6 Å outwards and 0.1 Å inwards. At a charge of 0, its 2 nearest Zn (at first 1.94 to 2.02 Å away) move about 0.35 Å inwards.", "At a charge of +1 the defect can capture a hole from the valence-band top, which frees 2.22 eV. The atoms then move, by 4.2 amu^½ Å in mass-weighted distance, and give 1.14 eV to phonons, so the emission peaks at 1.08 eV. Of that relaxation, 0.30 eV is the correction for the cell's size, mostly for the ions' polarisation beyond it. The motion and its forces are only those within the cell. By the forces that set off that motion, the phonons' mean energy is 39 meV, and so the Huang–Rhys factor is 29. That makes the band 0.50 eV wide at half its height in the cold, and 0.62 eV at 300 K. The two states' parabolas cross 0.26 eV up, which is the classical barrier to capture without light. Any error in HSE06's gap passes into these energies. Stiff modes rule the phonons' mean energy, so the Huang–Rhys factor is a lower bound. In our tests in GaN, this method's emission peaks were 0.15 to 0.9 eV too low.", "No run was made at a negative charge, since the search stops where PBEsol shows no level of the defect's own for more electrons, so such a state isn't ruled out.", "The levels on the other site are only for information, and are from r²SCAN's energies in the first supercell, counted from HSE06's valence-band top. On O2 it costs 0.27 eV more in mid-gap, and has (+2/+1) at 1.97 eV; (+1/0) at 2.04 eV. Another site is within 0.1 eV of the cheapest somewhere in the gap, and its donor level may differ from the reported site's by over 0.25 eV, so the real crystal may have both sites' levels.", "O₂ is taken as no richer than at 1000 K and 1 bar, and all else is at 0 K. With the Fermi level less than 1.45 eV above the valence-band top its energy is below zero, so it would form until it had pushed the Fermi level back.", "The charge +1 is stable by only 0.11 eV, which is within this method's error, so it may not be stable at all. An element's sites are numbered in the order in which the structure lists them. HSE06 often makes so wide a gap too narrow, by a few tenths of an eV or, in the widest, by over 2 eV, so levels may lie further from one edge or both than is given, and one just inside the true gap may be missed. The edges' error also passes into the formation energies of charged states, and of those with a shallow or localised carrier.", "The remaining notes are on the crystal's structure and ground state.", "Learned potentials relaxed some other structures of this formula and put them higher, and DFT didn't calculate them, so one may still be lower."]}, "run_times": {"this_property": ["Our DFT code, r²SCAN single point (16 atoms, 40 k-points): 11 s on 4 vCPUs (Intel Xeon 6975P-C).", "Our DFT code, HSE06 single point with band energies (16 atoms, 40 k-points, bands at 3 k-points): 47 s on 16 vCPUs (AMD EPYC 9R45).", "Our DFT code, r²SCAN single point with band energies (16 atoms, 135 k-points, bands at 4 k-points): 17 s on 4 vCPUs (Intel Xeon 6975P-C).", "Our DFT code, r²SCAN DFPT Γ-point phonons, permittivity and Born charges with their ground state (16 atoms, 64 k-points, further k-points of its own for the field's response): 5 s on one H100 GPU.", "pydefect, finite-size charge corrections, 16 runs: 2 to 3 s each on 4 vCPUs, summing to 35 s.", "Its runs, timed or not, include those on the perfect crystal, and any on an element, but not those behind its hull of competing phases."]}}